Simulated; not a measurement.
{"title": "A matched pair for the selective deposition of Mo: MoO₂Cl₂, with Si(nPr)(OMe)₃ as the inhibitor, on TiSi₂(001) and on HfO₂", "precursor": "MoO₂Cl₂ [dichlorodioxomolybdenum]", "inhibitor": "Si(nPr)(OMe)₃ [trimethoxy(propyl)silane]", "co-reactant": "H₂ [hydrogen]", "series": ["Selective deposition: MoO₂Cl₂ [dichlorodioxomolybdenum], after Si(nPr)(OMe)₃ [trimethoxy(propyl)silane], on two surfaces. The first is each member in turn, and the second is amorphous HfO₂ with 6.7 OH per nm²", "Selective deposition: MoO₂Cl₂ [dichlorodioxomolybdenum], after each inhibitor, on two surfaces. The first is bare C54-TiSi₂(001), and the second is amorphous HfO₂ with 6.7 OH per nm²"], "method": "Plane-wave PAW DFT, on periodic slabs. Learned potentials quenched any glass and proposed the poses and paths, and r²SCAN+rVV10 refined the lowest, so it gives the structures, bond lengths and charges. The other functionals' energies are single points on those structures, with hybrids only where the slab has a gap. A lower pose or path may exist, and only a few sorts of first reaction were searched. On a layer those were up to three sorts at what is left of the surface, and one attack on the inhibitor.", "known_errors": "Such calculations failed our test of whether they predict a measured selectivity. A kinetic rule, which we fixed beforehand, turned their energies into a call of growth on one surface, on the other, or with no selectivity. It was right for 22 of 50 published cases (44%), where always saying “no selectivity” is right for 25. Of the 25 selective cases it got 6 and had 3 backwards, and it called 9 of the other 25 selective. Where all the functionals agreed it was right for 19 of 38. On 24 further cases it got 11, as does that same guess. This tests the slabs, the energies and that rule together, and says nothing of any one energy's accuracy. The simpler comparisons of rates that are given here weren't tested themselves, and neither they nor the methods' agreement should be read as a forecast of whether or where a film grows. Each surface is one small, ideal patch, which is taken to stay as it is. A rate is that of the most reactive site that was found, however scarce, so a face with few such sites can seem as reactive as one with many. Steps, grain boundaries, dirt, later reactions, the precursor's decomposition in the gas and the growth of nuclei are left out, so a ratio of first steps' rates isn't a film's selectivity. This method's transition states missed our check against measurements: r²SCAN+rVV10 put 18 of 19, mostly of small molecules on silicon and metals, lower against the gas than experiments do, and was off by 0.38 eV on average (76% of their mean size, or 3.7 decades in a rate at 250 °C), and rev-vdW-DF2 by 0.30 eV (59%). A second check judged r²SCAN+rVV10's mean errors by pass marks that we fixed beforehand. Its measurements are mostly of small molecules, and its desorptions mostly of weakly bound ones, near 200 K. The 55 free-energy barriers to desorption from metals were 22% off, mostly too high, which passes, but is no better than guessing one value for all (rev-vdW-DF2 was 30% off, mostly too low, and misses). Without Au and Ag r²SCAN+rVV10's error is 32%, which would miss. The 31 on bare oxides and graphite were 18% off, which passes (rev-vdW-DF2 was 29% off, and misses). The 20 prefactors of desorption were 1.5 decades off, mostly too high, which only just passes, but is no better than guessing one value for all. The 16 free-energy barriers to a first reaction on metals were 26% off, mostly too low, which misses (rev-vdW-DF2 was 26% off, mostly too low, and misses). The 14 free-energy barriers to a layer's decomposition on metals were 51% off, mostly too high, which misses, and is no better than guessing one value for all (rev-vdW-DF2 was 50% off, and misses). The worst was four times too high, in a perfect layer that left its fragments no free site, and 3 more layers gave no value. The 10 chances that a precursor reacts at a collision were 4.2 decades off, too high in 8, which misses, and is no better than guessing one value for all (rev-vdW-DF2 was 4.0 decades off, too high in 8, and misses). About half of those references are our estimates from the dose that saturates a face, whereas the calculation is for its best site. The 12 chances that H₂ or CH₄ reacts at a collision with a metal were 1.6 decades off, too high in 12, which passes (rev-vdW-DF2 was 1.0 decades off, too high in 10, and passes). The 43 full layers' densities were 27% off, which misses. On metals the outcome was right for 42 of 43 molecules that react on heating, and 18 of 27 that leave whole, which misses. Another 5 of its slowest cases hadn't ended. No rate was checked for a precursor of Mo, Ru or Hf, on a native oxide, or for any precursor on a layer. The TiSi₂(001) slab isn't in its lowest form. The values here count from the slab as it was prepared, unless they say otherwise. We didn't test whether a state has taken a lower form.", "definitions": "Energies are electronic ones, in eV, with no zero-point term. A binding energy, a top and a reaction energy count from the surface and the molecule apart, and are negative where they lie lower. A reaction's top is its highest saddle, or what stands in for one, and its products may lie higher still. Its barrier is that top above the whole molecule's bound state, as it's given. No barrier was searched between that state and the gas or a path's start, so the desorption barrier is taken as the binding's size. A reaction's values are those of the site where its path was followed, and its product may lie lower at another. A table of the fastest reaction's rates takes each method's own fastest at each temperature. But on a layer each reaction's way in from the gas was followed too, and gives the top where it's the harder step. A layer's loss counts from the intact layer, with any co-reactant apart. It's that of one of the better-held molecules, so a weaker one may go sooner, and the last ones later. A method that has no value for it is given r²SCAN+rVV10's in the fates. Those and the uptakes are a freshly dosed layer's, before any co-reactant. A star marks what is bound to the surface, and ·H a molecule or ligand that has taken up a hydrogen.", "rates": {"about": "Rates are by transition-state theory, from each named method's energies on r²SCAN+rVV10's structures, with a value for each temperature. The spread is the range of the methods' logarithms. rev-vdW-DF2 and optB88-vdW are close kin, so their agreement shows little. Gases are ideal, with their translation, rigid rotation, symmetry number and spin. Calculated vibrations are r²SCAN+rVV10's harmonic ones, of the whole molecule and of the surface's light atoms that it engages. A small imaginary one counts as real, and any under 50 cm⁻¹ is raised to that. Vibrations from the clean face are r²SCAN+rVV10's harmonic ones for the same sort of state without the inhibitor, so they leave out any entropy that crowding takes. Estimated vibrations come from a rule of ours, which turns a gas's rigid motions into soft vibrations and is fitted to calculated ones, so their prefactors are only typical ones. On 919 calculated states, most of them outside that fit, it misses the free energy's thermal part by 12% on average (about 13-fold in a rate at 280 °C), and by far more with bulky ligands, so it's shifted to match a like calculated state where there is one. Every site is taken to cover 0.2 nm², to match the calculated one, to ignore its neighbours and to trap each molecule that strikes it while it's empty. Desorption follows from that by detailed balance. “At once” marks a constant over kT/h, about 10¹³ s⁻¹, where this theory fails and no spread is given. A reaction's rate is how fast an unreacted site is converted for good, if that were its only reaction. A product can fall back until its by-product leaves, or until a further step uses it up, which is assumed to take a second. Only the time that a site spends unreacted is counted, so a rate can exceed that step's. A reaction with no barrier, whose product lies below the bound molecule, is taken straight from the gas, with no wait as that molecule, so its rate is an upper limit. A layer's group that leaves as a molecule counts as lost only once it's in the gas. An H atom that splits off an arriving molecule on a metal is assumed not to return. The rate includes the wait for a molecule, so it can't exceed the collisions, and methods that all reach that limit may still differ on the barrier. Tunnelling, other conformers and a weakly bound molecule's free gliding are left out, so the spread isn't the whole error. These are single steps on an ideal face, and not rates of growth.", "celsius": [250, 400, 550], "pressures_Pa": {"precursor": 10, "inhibitor": 100, "co-reactant": 100}}, "surfaces": {"TiSi₂(001)": {"is": "bare C54-TiSi₂(001)", "note": "This four-layer slab takes a slight (2×1) distortion, which is calculated and not a measured one.", "work_function_eV": {"r²SCAN+rVV10": 3.84}}, "HfO₂": {"is": "amorphous HfO₂ with 6.7 OH per nm²", "note": "This is one patch of 1.2 nm² of one glass, whose sites differ from each other and from other patches'.", "slab's_band_edges_from_the_vacuum_eV": {"r²SCAN+rVV10": {"highest_filled": -5.69, "lowest_empty": -1.4}, "HSE06-D3(BJ)": {"highest_filled": -6.39, "lowest_empty": -1.07}}}}, "precursor_on_the_clean_surfaces": {"TiSi₂(001)": {"whole_molecule": {"held_by": "2 bonds between its O and the face's Ti, 2 bonds between its Mo and the face's Si and 2 bonds between its Cl and the face's Ti", "shortest_distances_Å": {"its O to the face's Ti": 1.84, "its Mo to the face's Si": 2.46, "its Cl to the face's Ti": 2.68}, "its_most_stretched_bond": "Mo–O, by 16%", "bader_charge_of_the_bound_molecule_e": -2.19, "binding_energy_eV": {"r²SCAN+rVV10": -5.51, "rev-vdW-DF2": -5.18, "optB88-vdW": -5.22, "spread": "0.33 eV (6%)"}, "vibrations": "calculated", "desorption": {"log10_prefactor_per_second_at_400_C": 18.7, "log10_rate_constant_per_second": {"r²SCAN+rVV10": [-33.2, -21.6, -14.3], "rev-vdW-DF2": [-30.1, -19.2, -12.3], "optB88-vdW": [-30.4, -19.4, -12.5], "spread": [3.1, 2.0]}}}, "fastest_reaction_by_r²SCAN+rVV10_at_400_C": {"equation": "MoO₂Cl₂ → MoOCl* + O* + Cl*, in which further bonds part too", "doubts": ["Some of these results are doubtful; see the notes after them."], "sort": "scission of its Mo–O bond", "lengths_at_its_top_Å": {"Mo–O, parting": 2.81}, "bader_charge_of_the_gas's_atoms_at_its_end_e": -3.37, "reaction_energy_eV": {"r²SCAN+rVV10": -6.13, "rev-vdW-DF2": -5.68, "optB88-vdW": -5.75, "spread": "0.45 eV (7%)"}, "vibrations": "calculated and estimated", "log10_prefactor_per_second_at_400_C": 12.7, "notes_on_the_results": {"doubts": ["Another proposed path, which might be lower, came to nothing in DFT.", "Bonds other than its own changed too, and the energies include that.", "Its reaction energy is that of a lower form of the product, to which no way was calculated."]}}, "other_reactions": [{"equation": "MoO₂Cl₂ → MoO₂Cl* + Cl*", "r²SCAN+rVV10": {"reaction_energy_eV": -5.48}, "notes_on_the_results": {"doubts": ["No barrier was found.", "At 400 °C its product mostly falls back."]}}]}, "HfO₂": {"doubts": ["Some of these results are doubtful; see the notes after them."], "whole_molecule": {"held_by": "2 bonds between its Mo and the face's O, 1 bond between its O and the face's Hf, 1 hydrogen bond between its Cl and the face's H and 1 hydrogen bond between its O and the face's H", "shortest_distances_Å": {"its Mo to the face's O": 2.07, "its O to the face's Hf": 2.21, "its Cl to the face's H": 2.14}, "its_most_stretched_bond": "Mo–Cl, by 9%", "bader_charge_of_the_bound_molecule_e": -0.22, "binding_energy_eV": {"r²SCAN+rVV10": -1.92, "rev-vdW-DF2": -1.5, "optB88-vdW": -1.7, "HSE06-D3(BJ)": -1.88, "ωB97M-V": -1.86, "spread": "0.42 eV (22%)"}, "vibrations": "calculated", "desorption": {"log10_prefactor_per_second_at_400_C": 18.1, "log10_rate_constant_per_second": {"r²SCAN+rVV10": [0.8, 4.7, 7.1], "rev-vdW-DF2": [4.8, 7.8, 9.7], "optB88-vdW": [3.0, 6.4, 8.5], "HSE06-D3(BJ)": [5.0, 7.4], "ωB97M-V": [1.4, 5.1, 7.5]}}}, "fastest_reaction_by_r²SCAN+rVV10_at_400_C": {"equation": "O–H* + MoO₂Cl₂ → O–MoO₂Cl* + HCl", "doubts": ["Some of these results are doubtful; see the notes after them."], "sort": "exchange of its Cl with the face's O–H", "lengths_at_its_top_Å": {"O–H, parting": 1.37, "H–Cl, forming": 1.44, "Mo–O, forming": 1.89}, "reaction_energy_with_the_by_product_in_the_gas_eV": {"r²SCAN+rVV10": -1.02, "rev-vdW-DF2": -0.77, "optB88-vdW": -0.89, "HSE06-D3(BJ)": -1.1, "ωB97M-V": -1.01, "spread": "0.33 eV (32%)"}, "the_same_with_the_product_settled_to_a_lower_form_which_the_rates_do_not_use_eV": {"r²SCAN+rVV10": -1.22, "rev-vdW-DF2": -0.93, "optB88-vdW": -1.05, "HSE06-D3(BJ)": -1.31, "ωB97M-V": -1.21, "spread": "0.38 eV (31%)"}, "desorption_barrier_of_the_by_product_eV": {"r²SCAN+rVV10": 0.36, "rev-vdW-DF2": 0.33, "optB88-vdW": 0.36, "HSE06-D3(BJ)": 0.38, "ωB97M-V": 0.28, "spread": "0.10 eV (28%)"}, "vibrations": "calculated", "log10_prefactor_per_second_at_400_C": 12.4, "notes_on_the_results": {"doubts": ["An approximate top stands in for its transition state, so its rate is rough.", "Its top is a saddle that a separate search of ours found, and wasn't converged again here."]}}, "other_reactions": [{"equation": "MoO₂Cl₂ → MoO₂Cl* + Cl*", "doubts": ["Some of these results are doubtful; see the notes after them."], "r²SCAN+rVV10": {"reaction_energy_eV": -1.87}, "notes_on_the_results": {"doubts": ["At 400 °C its product mostly falls back.", "One of its bonds parts where no saddle was located, so its saddle is that of another stage.", "Its saddle is very loose, or another motion's."]}}, {"equation": "O–H* + MoO₂Cl₂ → O–MoOCl₂(OH)*", "doubts": ["Some of these results are doubtful; see the notes after them."], "r²SCAN+rVV10": {"reaction_energy_eV": -1.96}, "notes_on_the_results": {"doubts": ["At 400 °C its product mostly falls back.", "Its reaction energy is that of a lower form of the product, to which no way was calculated."]}}], "notes_on_the_results": {"doubts": ["D3's coefficients for Mo switch near these structures, by a step of about 0.09 eV for each such atom, so HSE06-D3(BJ)'s values are less sure."]}}}, "inhibitor_on_the_clean_surfaces": {"HfO₂": {"whole_molecule": {"held_by": "1 bond between its O and the face's Hf and 1 hydrogen bond between its O and the face's H", "shortest_distances_Å": {"its O to the face's Hf": 2.37, "its O to the face's H": 1.99}, "bader_charge_of_the_bound_molecule_e": 0.01, "binding_energy_eV": {"r²SCAN+rVV10": -1.54, "rev-vdW-DF2": -1.2, "optB88-vdW": -1.58, "HSE06-D3(BJ)": -1.63, "ωB97M-V": -1.67, "spread": "0.47 eV (31%)"}, "vibrations": "calculated", "desorption": {"log10_prefactor_per_second_at_400_C": 20.4, "log10_rate_constant_per_second": {"r²SCAN+rVV10": [7.0, 10.0, 11.9], "rev-vdW-DF2": [10.3, 12.6, "at once"], "optB88-vdW": [6.7, 9.8, 11.7], "HSE06-D3(BJ)": [6.2, 9.4, 11.4], "ωB97M-V": [5.7, 9.1, 11.1], "spread": [3.5, null]}}}, "fastest_reaction_by_r²SCAN+rVV10_at_400_C": {"equation": "O–H* + Si(nPr)(OMe)₃ → O–Si(nPr)(OMe)₂* + MeOH", "sort": "exchange of its OMe with the face's O–H", "lengths_at_its_top_Å": {"O–H, parting": 1.24, "Si–O, parting": 1.88, "H–O, forming": 1.19, "Si–O, forming": 1.64}, "reaction_energy_with_the_by_product_in_the_gas_eV": {"r²SCAN+rVV10": -0.8, "rev-vdW-DF2": -0.69, "optB88-vdW": -0.84, "HSE06-D3(BJ)": -0.94, "ωB97M-V": -0.83, "spread": "0.25 eV (31%)"}, "the_same_with_the_product_settled_to_a_lower_form_which_the_rates_do_not_use_eV": {"r²SCAN+rVV10": -1.09, "rev-vdW-DF2": -0.87, "optB88-vdW": -1.13, "HSE06-D3(BJ)": -1.22, "ωB97M-V": -1.2, "spread": "0.35 eV (32%)"}, "desorption_barrier_of_the_by_product_eV": {"r²SCAN+rVV10": 1.14, "rev-vdW-DF2": 1.02, "optB88-vdW": 1.12, "HSE06-D3(BJ)": 1.05, "ωB97M-V": 1.12, "spread": "0.12 eV (11%)"}, "vibrations": "calculated", "log10_prefactor_per_second_at_400_C": 10.8}, "other_reactions": [{"equation": "Si(nPr)(OMe)₃ → Si(nPr)(OMe)₂* + OMe*, with further changes of bonds", "notes_on_the_results": {"doubts": ["At 400 °C its product mostly falls back.", "Bonds other than its own changed too, and the energies include that.", "A path with a saddle 0.19 eV lower was passed over, for its poorer product or its other stages."]}}]}}, "inhibitor_layers": {"TiSi₂(001)": {"form": "a layer of SiC₅H₁₃O₂ and CH₃O from Si(nPr)(OMe)₃, held by Si–Si and O–Ti bonds (Si(nPr)(OMe)₃ → SiC₅H₁₃O₂* + CH₃O*)", "doubts": ["Some of these results are doubtful; see the notes after them."], "molecules_in_the_cell": 2, "height_Å": 4.7, "bonds_to_the_face_of_its_largest_fragment": {"Si–Si": {"for_each_molecule": 1.0, "mean_Å": 2.3}, "O–Ti": {"for_each_molecule": 1.5, "mean_Å": 2.22}}, "share_of_the_face_hidden_from_above": 0.78, "widest_opening_from_above_Å": 1.9, "widest_opening_with_one_missing_Å": 8.4, "energy_of_adding_the_first_eV": {"r²SCAN+rVV10": -2.63, "rev-vdW-DF2": -2.63, "optB88-vdW": -2.73, "spread": "0.10 eV (4%)"}, "loss_by_heat": {"equation": "C₅H₁₃O₂Si* → C₃H₇* + C₂H₆O₂Si*", "doubts": ["Some of these results are doubtful; see the notes after them."], "reaction_energy_eV": {"r²SCAN+rVV10": 0.93, "rev-vdW-DF2": 0.97, "optB88-vdW": 0.87, "spread": "0.10 eV (11%)"}, "vibrations": "calculated and estimated", "log10_rate_of_crossing_its_top_per_molecule_per_second": {"r²SCAN+rVV10": [-4.7, -0.7, 1.9], "rev-vdW-DF2": [-3.6, 0.2, 2.6], "optB88-vdW": [-4.7, -0.7, 1.9], "spread": [1.1, 0.9, 0.7]}, "notes_on_the_results": {"doubts": ["By r²SCAN+rVV10 at 400 °C its product mostly falls back, so its rate of crossing is an upper limit on its decomposing by this path.", "Bonds other than its own changed too, and the energies include that.", "In C₅H₁₃O₂Si* → C₃H₇* + C₂H₆O₂Si* nothing was followed to the gas. Its products lie where the path ended, which may be far above their lowest places. So the molecule may decompose nearly as fast as it crosses that top.", "Its molecules also rest on the face by a fully bonded N, O or S. Scissions at that atom weren't searched, so the layer may go far sooner than this."]}}, "notes_on_the_results": {"doubts": ["Its first molecule's energy is -2.63 eV in r²SCAN+rVV10, where the separate calculation of its reactions on the clean face gave -2.15, at another site or in another pose or cell."]}}, "HfO₂": {"form": "a layer of SiC₅H₁₃O₂ from Si(nPr)(OMe)₃, held by Si–O bonds, in place of some of the face's H (Si(nPr)(OMe)₃ + H* → SiC₅H₁₃O₂* + CH₄O)", "molecules_in_the_cell": 3, "molecules_per_nm2": 2.5, "bonds_to_the_face": {"Si–O": {"for_each_molecule": 1.0, "mean_Å": 1.61}, "O–Hf": {"for_each_molecule": 0.7, "mean_Å": 2.52}}, "hydrogen_bonds": {"the face's O–H to its O": {"for_each_molecule": 0.7, "mean_Å": 1.82}}, "share_of_the_face_hidden_from_above": 0.96, "widest_opening_from_above_Å": 1.4, "widest_opening_with_one_missing_Å": 4.1, "face's_protons_left_in_the_cell": {"O–H": 5}, "energy_of_adding_the_first_eV": {"r²SCAN+rVV10": -1.0, "rev-vdW-DF2": -0.85, "optB88-vdW": -1.1, "HSE06-D3(BJ)": -1.19, "ωB97M-V": -1.07, "spread": "0.34 eV (34%)"}, "loss_by_heat": {"equation": "C₅H₁₃O₃Si* + H* → C₅H₁₄O₃Si", "doubts": ["Some of these results are doubtful; see the notes after them."], "reaction_energy_with_the_by_product_in_the_gas_eV": {"r²SCAN+rVV10": 2.25, "rev-vdW-DF2": 1.91, "optB88-vdW": 2.3, "HSE06-D3(BJ)": 2.2, "ωB97M-V": 2.36, "spread": "0.45 eV (20%)"}, "vibrations": "calculated", "log10_rate_per_molecule_per_second": {"r²SCAN+rVV10": [1.1, 5.6, 7.6], "rev-vdW-DF2": [4.3, 7.2, 8.5], "optB88-vdW": [0.5, 5.3, 7.9], "HSE06-D3(BJ)": [1.6, 5.9, 7.8], "ωB97M-V": [0.0, 4.7, 6.8], "spread": [4.3, 2.5, 1.7]}, "notes_on_the_results": {"doubts": ["A stretch of its way has no located saddle, and a higher one may lie there.", "The layer is crowded, in that its weakest molecule gains 0.5 eV less than a lone one in r²SCAN+rVV10. Any one molecule's loss can relieve that, so a fast loss may only thin the layer."]}}, "loss_by_H₂": {"equation": "C₅H₁₃O₃Si* + H₂ → C₅H₁₄O₃Si + H*", "doubts": ["Its top is the highest structure on the lowest way through all that DFT's search calculated, and may be no true saddle.", "Some of these results are doubtful; see the notes after them."], "reaction_energy_with_the_by_product_in_the_gas_eV": {"r²SCAN+rVV10": 2.75, "rev-vdW-DF2": 2.48, "optB88-vdW": 2.9, "HSE06-D3(BJ)": 2.59, "ωB97M-V": 2.76, "spread": "0.42 eV (15%)"}, "vibrations": "calculated and estimated", "log10_rate_per_molecule_per_second": {"r²SCAN+rVV10": [-14.3, -8.8, -6.2], "rev-vdW-DF2": [-12.3, -8.6, -6.3], "optB88-vdW": [-15.7, -9.7, -6.7], "HSE06-D3(BJ)": [-12.8, -8.1, -5.9], "ωB97M-V": [-14.5, -9.4, -6.9], "spread": [3.4, 1.6, 1.0]}, "notes_on_the_results": {"doubts": ["An approximate top stands in for its transition state, so its rate is rough.", "Its top has no imaginary vibration among the atoms that were moved, so it's very flat, or needs more of the face to move.", "The layer is crowded, in that its weakest molecule gains 0.5 eV less than a lone one in r²SCAN+rVV10. Any one molecule's loss can relieve that, so a fast loss may only thin the layer."]}}}}, "precursor_on_a_full_layer": {"TiSi₂(001)": {"note": "These take the layer as given, though r²SCAN+rVV10 doesn't show it to stay at 400 or 550 °C.", "doubts": ["Some of these results are doubtful; see the notes after them."], "whole_molecule": {"held_by": "bonding of its Mo to the face's Si, bonding of its O to the face's Ti, bonding of its O to the face's Si and bonding of its Mo to an inhibitor's O", "shortest_distances_Å": {"its O to the face's Si": 1.75, "its O to the face's Ti": 1.84, "its Mo to the face's Si": 2.37}, "height_of_its_Mo_above_the_undisturbed_layer's_highest_heavy_atom_Å": -2.1, "binding_energy_eV": {"r²SCAN+rVV10": -4.86, "rev-vdW-DF2": -4.36}, "vibrations": "estimated", "desorption": {"log10_prefactor_per_second_at_400_C": 19.2, "log10_rate_constant_per_second": {"r²SCAN+rVV10": [-27.0, -16.7, -10.1], "rev-vdW-DF2": [-22.1, -12.9, -7.0], "optB88-vdW": [-23.5, -13.9, -7.9], "spread": [4.9, 3.8, 3.1]}}}, "reactions": "No further reaction was searched, since in the learned potential the precursor reacts freely with the face itself. The products of scission of its Mo–Cl bond didn't keep their bonds as DFT relaxed them.", "notes_on_the_results": {"doubts": ["Other bonds changed too, or an inhibitor was pushed up, and the energies include that."]}}, "HfO₂": {"note": "These take the layer as given, though r²SCAN+rVV10 doesn't show it to stay at 250 or 400 or 550 °C.", "doubts": ["Some of these results are doubtful; see the notes after them."], "not_searched": ["The clean face's reaction O–H* + MoO₂Cl₂ → O–MoOCl₂(OH)* wasn't searched here."], "whole_molecule": {"held_by": "no bond or hydrogen bond, going by distances", "shortest_distances_Å": {"its Mo to an inhibitor's H": 2.92}, "height_of_its_Mo_above_the_undisturbed_layer's_highest_heavy_atom_Å": 0.9, "bader_charge_of_the_bound_molecule_e": -0.02, "binding_energy_eV": {"r²SCAN+rVV10": -0.39, "rev-vdW-DF2": -0.34, "optB88-vdW": -0.52, "HSE06-D3(BJ)": -0.49, "spread": "0.18 eV (46%)"}, "vibrations": "estimated", "desorption": {"log10_rate_constant_per_second": {"r²SCAN+rVV10": ["at once", "at once", "at once"], "rev-vdW-DF2": ["at once", "at once", "at once"], "optB88-vdW": [12.8, "at once", "at once"], "HSE06-D3(BJ)": ["at once", "at once", "at once"]}}}, "other_reactions": [{"equation": "O–[C₅H₁₃O₂Si]* + MoO₂Cl₂ → O–MoOCl₂(O[C₅H₁₃O₂Si])*, where the inhibitor's group is in square brackets", "doubts": ["Some of these results are doubtful; see the notes after them."], "notes_on_the_results": {"doubts": ["At 400 °C its product mostly falls back.", "Its saddle wasn't followed down to the reactants and the products.", "Other bonds changed too, or an inhibitor was pushed up, and the energies include that."]}}], "notes_on_the_results": {"doubts": ["D3's coefficients for Mo switch near these structures, by a step of about 0.14 eV for each such atom, so HSE06-D3(BJ)'s values are less sure."]}}}, "precursor_on_a_layer_with_one_molecule_missing": {"TiSi₂(001)": {"note": "These take the layer as given, though r²SCAN+rVV10 doesn't show it to stay at 400 or 550 °C.", "not_searched": ["No further reaction was searched, since in the learned potential the precursor reacts freely with the face itself."], "whole_molecule": {"held_by": "bonding of its Mo to the face's Si, bonding of its O to the face's Ti, bonding of its O to the face's Si and bonding of its Cl to the face's Ti", "shortest_distances_Å": {"its O to the face's Si": 1.78, "its O to the face's Ti": 1.88, "its Mo to the face's Si": 2.36}, "height_of_its_Mo_above_the_undisturbed_layer's_highest_heavy_atom_Å": -1.8, "bader_charge_of_the_bound_molecule_e": -2.31, "binding_energy_eV": {"r²SCAN+rVV10": -5.08, "rev-vdW-DF2": -4.62, "optB88-vdW": -4.73, "spread": "0.46 eV (9%)"}, "vibrations": "estimated", "desorption": {"log10_prefactor_per_second_at_400_C": 17.9, "log10_rate_constant_per_second": {"r²SCAN+rVV10": [-29.9, -19.2, -12.4], "rev-vdW-DF2": [-25.5, -15.8, -9.7], "optB88-vdW": [-26.5, -16.6, -10.3], "spread": [4.4, 3.4, 2.7]}}}, "fastest_reaction_by_r²SCAN+rVV10_at_400_C": {"equation": "MoO₂Cl₂ → MoO₂Cl* + Cl*, where the product has changes beyond this equation (1 more Cl parted from the Mo)", "doubts": ["Some of these results are doubtful; see the notes after them."], "sort": "scission of its Mo–Cl bond", "reaction_energy_eV": {"r²SCAN+rVV10": -6.21, "rev-vdW-DF2": -5.83, "optB88-vdW": -6.0, "spread": "0.38 eV (6%)"}, "vibrations": "from the clean face and estimated", "notes_on_the_results": {"doubts": ["No barrier was found on the path to its product, so its rate is an upper limit.", "That nothing hinders its way from the gas is the learned potential's finding alone.", "The search moved inhibitors by up to 1.9 Å across the face, and the energies include that. No barrier to those moves was calculated, so the layer may block more than this shows.", "Other bonds changed too, or an inhibitor was pushed up, and the energies include that."]}}, "other_reactions": [{"equation": "MoO₂Cl₂ → its products* (Mo–Cl parted)", "doubts": ["Some of these results are doubtful; see the notes after them."], "r²SCAN+rVV10": {"reaction_energy_eV": -5.56}, "notes_on_the_results": {"doubts": ["No barrier was found.", "That nothing hinders its way from the gas is the learned potential's finding alone."]}}]}, "HfO₂": {"note": "These take the layer as given, though r²SCAN+rVV10 doesn't show it to stay at 250 or 400 or 550 °C.", "doubts": ["Some of these results are doubtful; see the notes after them."], "not_searched": ["The clean face's reaction O–H* + MoO₂Cl₂ → O–MoOCl₂(OH)* wasn't searched here."], "whole_molecule": {"held_by": "bonding of its Mo to the face's O, bonding of its O to the face's Hf and hydrogen bonding of its Cl to the face's H", "shortest_distances_Å": {"its Cl to the face's H": 2.51, "its O to the face's Hf": 2.29, "its Mo to the face's O": 2.01}, "bader_charge_of_the_bound_molecule_e": -0.24, "binding_energy_eV": {"r²SCAN+rVV10": -1.52, "rev-vdW-DF2": -1.27, "optB88-vdW": -1.56, "HSE06-D3(BJ)": -1.64, "ωB97M-V": -1.52, "spread": "0.37 eV (24%)"}, "vibrations": "estimated", "desorption": {"log10_prefactor_per_second_at_400_C": 17.2, "log10_rate_constant_per_second": {"r²SCAN+rVV10": [2.5, 5.8, 7.9], "rev-vdW-DF2": [5.0, 7.7, 9.4], "optB88-vdW": [2.1, 5.5, 7.6], "HSE06-D3(BJ)": [4.9, 7.1], "ωB97M-V": [2.5, 5.8, 7.9]}}}, "other_reactions": [{"equation": "O–[C₅H₁₃O₂Si]* + MoO₂Cl₂ → O–MoO₂Cl* + [C₅H₁₃O₂Si]Cl*, where the inhibitor's group is in square brackets", "doubts": ["Some of these results are doubtful; see the notes after them."], "r²SCAN+rVV10": {"reaction_energy_eV": -0.91}, "notes_on_the_results": {"doubts": ["At 400 °C its product mostly falls back.", "Other bonds changed too, or an inhibitor was pushed up, and the energies include that."]}}], "notes_on_the_results": {"doubts": ["Other bonds changed too, or an inhibitor was pushed up, and the energies include that.", "D3's coefficients for Mo switch near these structures, by a step of about 0.13 eV for each such atom, so HSE06-D3(BJ)'s values are less sure."]}}}, "comparison": {"about": "These are calculated steps on ideal slabs, and no forecast of whether or where a film grows, even where the methods agree. A rule that we built on such steps called 22 of 50 published cases of selective deposition rightly (44%), where always saying “no selectivity” gets 25. What follows comes from the same states as the rates above. The precursor's uptake is how often an empty site gains it for at least a second. Where the bound molecule stays that long, every collision is assumed to count, less any that a calculated saddle before that state turns back. Otherwise it's the collisions times the chance of its likeliest reaction that leaves its central atom there. It has a range where a product can fall back or carry that atom off, or where the whole molecule, if it ignored its neighbours, would fill most sites but leaves within a second, as the further step that uses that state up takes a second or no time. Where r²SCAN+rVV10 has a by-product leave within that second, its calculated exit is the further step, and gives no range. By our own criterion the inhibitor stays where a lone molecule takes the layer's form within 100 s at 100 Pa, and then can't return to the gas within a second. A form that loses an H to a metal, or an acidic one to a bare metallic nitride's N or a metal's adsorbed O (whose hop to the metal is assumed), stays instead unless it's over 0.2 eV uphill in free energy, with that H adsorbed or gone as H₂ at 0.1 Pa, and always where we lack the H's energy. The layer is then taken to be complete, unless heat removes one of its molecules, or takes one over the top of a scission on a metal (other than a β hydrogen's), within a second, which may only thin it, and the precursor then has no rate. Nor has it where a form that wouldn't last crosses such a top, or loses one of two fragments other than H, sooner than it returns to the gas. Otherwise, where no form stays the surface is taken to be clean, though a few molecules may still break there, and where only another form does, whose layer wasn't calculated, the precursor has no rate. A layer is full by our own cut-off on what a further molecule gains, and a missing molecule's site is as it was before the inhibitor came. Further bonds, cross-links and reactions of a molecule's leftover ligands are left out, and only a few sorts of loss were searched. A form that has given off a by-product is assumed not to return, though on a hydroxylated oxide it might, by taking a neighbouring OH's proton.", "the_inhibitor's_fate": {"TiSi₂(001)": {"note": "These leave out a possible way of decomposing, which wasn't searched.", "r²SCAN+rVV10": ["stays", "doesn't stay but may leave fragments", "doesn't stay but may leave fragments"], "rev-vdW-DF2": ["stays", "doesn't stay but may leave fragments", "doesn't stay but may leave fragments"], "optB88-vdW": ["stays", "stays in another form", "doesn't stay but may leave fragments"]}, "HfO₂": {"r²SCAN+rVV10": ["thins or decomposes", "thins or decomposes", "thins or decomposes"], "rev-vdW-DF2": ["thins or decomposes", "thins or decomposes", "thins or decomposes"], "optB88-vdW": ["thins or decomposes", "thins or decomposes", "thins or decomposes"], "HSE06-D3(BJ)": ["thins or decomposes", "thins or decomposes", "thins or decomposes"], "ωB97M-V": ["stays", "thins or decomposes", "thins or decomposes"]}}, "log10_of_the_precursor's_uptake_on_TiSi₂(001)_over_that_on_HfO₂": {"without the inhibitor": {"r²SCAN+rVV10": [0.0, 0.0, 0.0], "rev-vdW-DF2": [0.0, 0.0, 0.1], "optB88-vdW": [0.0, 0.0, 0.0], "spread": [0.0, 0.0, 0.1]}}, "at_400_C": {"the inhibitor": "By r²SCAN+rVV10, on TiSi₂(001) the inhibitor doesn't stay but may leave fragments, and on HfO₂ it thins or decomposes. On TiSi₂(001) the inhibitor might stay by a reaction that was only partly calculated. On HfO₂ heat removes a better-held molecule of the layer in very roughly 10^-6 s (C₅H₁₃O₃Si* + H* → C₅H₁₄O₃Si, +2.2 eV). What that leaves can differ from the calculated gap. By optB88-vdW, on TiSi₂(001) it stays in another form.", "without the inhibitor": "By r²SCAN+rVV10, on TiSi₂(001) the precursor binds by 5.5 eV and stays, and is assumed to be taken up at every collision, which is an upper limit, as any barrier on its way in is left out. On HfO₂ the precursor is taken up by reacting (O–H* + MoO₂Cl₂ → O–MoO₂Cl* + HCl), at very roughly 10^4 s⁻¹. On HfO₂ the top is approximate, so the rate is rough. Its calculated uptake is within tenfold on the two by all 3 methods. It's over 1 s⁻¹ on both by all 3 methods."}}}